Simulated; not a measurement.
{"formula": "K5AuF8", "space_group": "I-4", "property": "refractive index and optical absorption", "method": {"name": "r²SCAN by independent particles, moved to HSE06's gap, without excitons, local fields, phonons or spin–orbit coupling", "program": "dft", "known_error": "In our tests on 54 crystals with direct gaps over 1.2 eV, it missed the refractive index measured below the gap by 3% on average, while Abbe numbers were about a quarter too high, and absorption near the edge was often only half the measured."}, "notes": ["If p, d or f levels of Au form a band edge, spin–orbit coupling mixes them, which can brighten a weak or forbidden transition, though not one that parity forbids, and can shrink the spread between polarisations.", "If this gap lies between the filled and the empty d levels of Au, excitations within that shell can absorb light far below it.", "The onsets share the error of HSE06's gap. In our one test on a compound with trivalent Cu, Ag or Au, the mixed-valent AgO, HSE06's gap was a few tenths of an eV narrower than the measured one, though it often overstates other metals' gaps between d levels.", "Coordinates of k are in the reciprocal axes of the conventional cell.", "The remaining notes are on the crystal's structure and ground state.", "In our tests on compounds of Rh, Ir, Pd, Pt or Au with oxygen or a halogen, the gap in r²SCAN was typically 30 to 50% narrower than HSE06's, which may itself be too wide."], "caution": "Some of these results are doubtful; see the notes after them.", "values": {"refractive_index_at_long_wavelengths": 1.48, "electronic_permittivity": 2.21, "refractive_index_at_589_nm": 1.5, "refractive_index_at_589_nm_by_polarisation": {"across c": 1.53, "along c": 1.43}, "birefringence_at_long_wavelengths": 0.087, "birefringence_at_589_nm": 0.095, "abbe_number": 53, "onset_of_direct_absorption_at_1_per_μm_eV": 3.88, "onset_above_band_gap_eV": 0.09, "onset_of_direct_absorption_at_10_per_μm_eV": 6.57, "direct_absorption_at_589_nm_per_μm": 0, "efficiency_of_an_ideal_solar_cell_0.5_μm_thick_by_direct_absorption_percent": 0.1}, "structure": {"cell": {"a": 7.687, "c": 8.282}, "sites": [["K", "2a", 0, 0, 0], ["K", "8g", 0.1332, 0.2822, 0.6096], ["Au", "2c", 0, 0.5, 0.25], ["F", "8g", 0.0288, 0.249, 0.2611], ["F", "8g", 0.109, 0.3133, 0.9211]], "relaxed_in": "r²SCAN", "starting_structure": "a calculated one from the Alexandria database"}, "ground_state": {"method": "r²SCAN", "program": "dft", "energy_above_hull_meV_per_atom": 51, "magnetic_order": "none"}, "notes_on_the_results": {"notes": ["Every transition is moved up by 1.59 eV, which makes the least direct gap 3.82 eV, as in HSE06. The band gap in HSE06 is 3.79 eV, and without phonons nothing is absorbed between the two.", "The transition across r²SCAN's least direct gap, at a point near k = (0.06, 0.06, 0.67), is forbidden or nearly so: its Kane energy 2|p|²/m is under 0.01 eV. No transition at that point up to 3.0 eV higher has a mean Kane energy of 1 eV.", "Some polarisation reaches 1 per μm at 3.84 eV, and at 3.94 eV all of them do, a spread of 0.10 eV. By axis, it is first reached at 3.94 eV across c and 3.84 eV along c.", "Up to 11 eV, the mean ε₂, smoothed by 0.1 eV, has peaks of 1.2 at 6.7 eV, 7.0 at 7.7 eV, 0.68 at 8.4 eV and 1.3 at 10.2 eV.", "Spin–orbit coupling, which is left out, widens the least direct gap by 0.06 eV, and may move the onsets by as much.", "In hindsight, the test on AgO probably shows no error of HSE06's."]}, "run_times": {"this_property": ["HSE06 single point with band energies (14 atoms, 45 k-points, bands at 7 k-points): 38 s on 16 vCPUs (Intel Xeon).", "r²SCAN single point with independent-particle optics (14 atoms, 4×4×4 k-mesh, 110 bands, k·p interpolation between the k-points): 48 s on 4 vCPUs (Intel Xeon).", "r²SCAN single point with independent-particle optics (14 atoms, 4×4×4 k-mesh, 1 k-point for the optics, 22 empty bands): 16 s on 4 vCPUs (Intel Xeon).", "Together these used 14 vCPU-minutes."]}}